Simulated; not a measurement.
{"material": "amorphous Si₇₇C₂₃ at 2.157 g/cm³", "family": "covalent amorphous films", "design": {"base": "Si", "second": "C", "second_percent": 23, "third": null, "third_percent": 0, "fourth": null, "fourth_percent": 0, "packing": 89}, "nominal_atomic_percent": {"C": 23.0, "Si": 77.0}, "method": "One cell of this glass, which learned potentials quenched from the melt and DFT then relaxed. One cell's values scatter about the glass's. Springs hindered gas molecules from forming while it was hot, and where there is Si they also hinder any O from bonding to C or H. The density is an input. So fast a quench leaves far more dangling bonds than a real film has, and the composition may really crystallise or unmix. VASP then calculated the cells in r²SCAN+rVV10 at one k-point, without spin. A cell counts as relaxed if no force is over 0.15 eV/Å. A learned potential proposes how the ions follow a strain or a field, and directions in which it slides are pinned. That can leave one cell's modulus a fifth too high. The moduli are Voigt's averages, an upper bound. Neighbours are counted within 0.4 Å of the sum of their covalent radii but not across four-membered rings, and their means are over the atoms other than hydrogen. The mean bond length averages each kind of bond's median, and leaves out bonds to hydrogen. The formation energy is from the elements' crystals and molecules, whose runs had their own cutoff and k-meshes, with no correction. The electrons' responses are plain r²SCAN's. The spectrum is of independent electrons on a finer mesh, with the empty bands raised by HSE06's shift. The index is at 633 nm, from ε∞ in a finite field, with that spectrum's dispersion. A defect's absorption can pull a cell's index below √ε∞.", "check_against_measurements": {"summary": "Against measurements on deposited films, at their measured densities, this method's mean error, and its root-mean-square error in a change, were: Young's modulus 15% high and 31% (9 cases, and 4 with no value); index 31% high and 76% (10 cases, and 7 with no value); dielectric constant κ 4% low and 23% (13 cases, and 1 with no value). Over amorphous materials of all sorts, they were 1% high and 2% for 50 bond lengths, and 1% high and 13% for 53 coordination numbers. The index did no better than predicting no change. No formation energy or thermal conductivity was compared.", "properties": {"Young's modulus": {"bar": "missed, with an error in a change of 31%, against a bar of 22% and 143% for predicting no change", "least_change_taken_as_resolved": "37%"}, "dielectric constant κ": {"bar": "missed, with an error in a change of 23%, against a bar of 15% and 40% for predicting no change", "least_change_taken_as_resolved": "27%"}, "mean bond length": {"bar": "missed, with an error in a change of 2.7% among films, against a bar of 2% and 22% for predicting no change", "least_change_taken_as_resolved": "4%"}, "mean coordination number": {"bar": "missed, with an error in a change of 13% (15% among films), against a bar of 10% and 69% for predicting no change", "least_change_taken_as_resolved": "17%"}}, "failed": {"refractive index": "an error in a change of 76%, against a bar of 3.5% and 18% for predicting no change"}}, "atoms_in_the_cell": {"C": 23, "Si": 77}, "density_g_per_cm3": 2.157, "youngs_modulus_gpa": 106.567, "mean_coordination": 3.86, "mean_bond_length_angstrom": 2.19, "formation_energy_ev_per_atom": 0.349, "pressure_gpa": -5.273, "bulk_modulus_gpa": 52.963, "shear_modulus_gpa": 45.751, "failures": [], "structure_from_the_learned_potential": {"cubic_cell_side_angstrom": 12.336, "positions_angstrom": {"C": [[10.009, 6.66, 10.985], [3.91, 6.313, 5.815], [2.144, 8.313, 8.513], [7.703, 9.103, 11.675], [2.377, 11.203, 7.454], [7.355, 6.631, 9.673], [5.467, 8.696, 4.416], [4.943, 8.671, 10.282], [4.371, 11.528, 5.186], [10.259, 10.224, 7.83], [5.428, 10.482, 1.196], [2.427, 9.095, 5.135], [6.726, 4.421, 7.486], [9.576, 4.553, 8.674], [4.492, 6.103, 8.918], [6.76, 7.015, 6.69], [7.367, 9.342, 8.456], [9.648, 7.252, 7.694], [8.469, 9.284, 5.539], [1.126, 4.897, 1.373], [4.532, 8.836, 7.33], [10.673, 3.927, 9.452], [10.179, 8.462, 1.092]], "Si": [[8.947, 0.125, 9.974], [12.245, 2.043, 12.099], [5.108, 3.569, 7.093], [3.414, 0.102, 6.421], [8.762, 11.715, 1.639], [10.635, 3.344, 3.022], [7.903, 0.391, 6.608], [0.711, 6.549, 0.715], [5.958, 7.547, 2.962], [1.186, 5.099, 7.376], [1.494, 1.184, 5.401], [2.88, 4.726, 1.824], [4.711, 5.449, 10.798], [6.285, 8.774, 0.798], [5.192, 7.709, 6.009], [1.82, 1.604, 3.033], [4.643, 10.544, 10.073], [10.304, 3.066, 11.023], [0.11, 4.551, 9.495], [0.509, 8.404, 9.349], [2.736, 9.369, 7.07], [9.214, 5.075, 11.978], [9.482, 10.758, 6.172], [11.034, 7.031, 1.787], [9.969, 0.579, 5.476], [0.367, 11.998, 0.306], [11.989, 6.605, 10.806], [0.317, 3.288, 1.779], [3.937, 9.969, 4.308], [5.714, 10.171, 7.911], [1.064, 3.455, 5.681], [9.467, 5.24, 2.065], [3.913, 7.921, 8.878], [6.859, 10.771, 2.44], [6.268, 6.088, 8.25], [2.831, 3.559, 3.864], [3.528, 3.67, 12.042], [11.844, 11.258, 2.613], [2.721, 8.173, 0.933], [9.774, 5.414, 6.918], [3.504, 5.395, 7.474], [0.725, 10.023, 4.793], [3.683, 6.807, 2.567], [2.586, 7.172, 4.715], [11.598, 8.27, 5.357], [7.315, 1.364, 8.698], [11.391, 11.545, 8.56], [7.818, 3.691, 8.821], [6.007, 11.498, 5.959], [7.996, 6.348, 3.681], [3.12, 1.314, 9.812], [6.909, 9.878, 4.636], [11.326, 4.403, 5.121], [10.199, 0.771, 3.133], [6.852, 8.437, 10.058], [9.477, 8.327, 4.249], [3.62, 10.351, 1.896], [4.519, 4.622, 5.118], [7.101, 5.058, 10.743], [2.495, 11.413, 9.341], [2.55, 0.114, 1.227], [4.806, 1.456, 8.063], [8.082, 8.225, 7.082], [0.457, 10.726, 10.382], [8.598, 10.716, 8.522], [0.693, 11.665, 6.648], [0.46, 6.271, 5.348], [7.974, 11.14, 11.769], [9.302, 8.124, 11.971], [11.055, 8.519, 7.665], [9.175, 6.411, 9.312], [1.608, 2.999, 10.701], [9.965, 9.756, 2.354], [4.069, 1.234, 12.0], [5.619, 11.648, 11.987], [4.549, 7.677, 11.829], [7.565, 5.452, 6.01]]}}, "structure_relaxed_by_dft": {"cubic_cell_side_angstrom": 12.336, "positions_angstrom": {"C": [[10.002, 6.676, 10.983], [3.926, 6.303, 5.799], [2.145, 8.278, 8.5], [7.68, 9.099, 11.676], [2.374, 11.191, 7.454], [7.361, 6.632, 9.661], [5.46, 8.697, 4.412], [4.93, 8.65, 10.266], [4.387, 11.544, 5.159], [10.255, 10.229, 7.829], [5.432, 10.47, 1.209], [2.414, 9.106, 5.131], [6.776, 4.436, 7.457], [9.603, 4.577, 8.704], [4.51, 6.077, 8.913], [6.778, 7.027, 6.67], [7.365, 9.359, 8.455], [9.656, 7.273, 7.696], [8.468, 9.308, 5.546], [1.17, 4.867, 1.292], [4.533, 8.827, 7.322], [10.69, 3.974, 9.521], [10.178, 8.444, 1.095]], "Si": [[8.924, 0.109, 9.966], [12.242, 2.023, 12.11], [5.185, 3.54, 7.061], [3.41, 0.089, 6.402], [8.729, 11.712, 1.629], [10.653, 3.361, 2.987], [7.915, 0.404, 6.593], [0.744, 6.535, 0.711], [5.969, 7.558, 2.953], [1.189, 5.083, 7.353], [1.483, 1.161, 5.424], [2.913, 4.736, 1.865], [4.72, 5.449, 10.819], [6.26, 8.74, 0.766], [5.205, 7.71, 6.001], [1.792, 1.555, 3.04], [4.637, 10.526, 10.059], [10.279, 3.049, 11.074], [0.146, 4.565, 9.499], [0.518, 8.429, 9.333], [2.739, 9.361, 7.065], [9.206, 5.074, 11.964], [9.487, 10.783, 6.176], [11.125, 7.114, 1.922], [9.989, 0.614, 5.46], [0.365, 11.981, 0.29], [11.96, 6.653, 10.812], [0.335, 3.242, 1.76], [3.931, 9.976, 4.302], [5.711, 10.174, 7.905], [0.989, 3.419, 5.694], [9.544, 5.27, 2.033], [3.916, 7.906, 8.86], [6.817, 10.816, 2.497], [6.287, 6.099, 8.23], [2.7, 3.542, 3.887], [3.535, 3.668, 12.065], [11.81, 11.265, 2.606], [2.731, 8.161, 0.901], [9.823, 5.426, 6.93], [3.5, 5.388, 7.473], [0.702, 10.028, 4.784], [3.695, 6.818, 2.565], [2.59, 7.19, 4.695], [11.592, 8.277, 5.352], [7.335, 1.38, 8.69], [11.384, 11.538, 8.574], [7.833, 3.696, 8.846], [6.01, 11.515, 5.981], [8.015, 6.348, 3.659], [3.114, 1.304, 9.836], [6.895, 9.881, 4.675], [11.313, 4.443, 5.087], [10.186, 0.781, 3.116], [6.851, 8.436, 10.042], [9.469, 8.329, 4.273], [3.6, 10.309, 1.9], [4.348, 4.537, 5.185], [7.091, 5.063, 10.743], [2.505, 11.401, 9.339], [2.544, 0.079, 1.224], [4.817, 1.447, 8.08], [8.084, 8.249, 7.088], [0.466, 10.729, 10.378], [8.598, 10.725, 8.501], [0.675, 11.652, 6.67], [0.46, 6.3, 5.336], [7.955, 11.141, 11.752], [9.285, 8.131, 11.985], [11.058, 8.538, 7.655], [9.183, 6.437, 9.307], [1.617, 2.991, 10.726], [9.915, 9.744, 2.356], [4.076, 1.216, 12.014], [5.61, 11.624, 11.975], [4.538, 7.664, 11.812], [7.64, 5.473, 6.025]]}}, "run_times": ["melt and quenches on learned NEPs in LAMMPS, and an anneal on PET-MAD-S 1.6, 6 runs (100 atoms): 2,195 to 5,646 s each on 4 vCPUs (AMD EPYC, Intel Xeon).", "r²SCAN+rVV10 relaxation in VASP, 5 runs (100 atoms): 448 to 640 s each on 16 vCPUs (AMD EPYC).", "r²SCAN response to a field in VASP, with no result, 2 runs: 113 to 133 s each on 16 vCPUs (AMD EPYC).", "r²SCAN+rVV10 elastic constants in VASP, 5 runs (100 atoms): 1,161 to 1,687 s each on 16 vCPUs (AMD EPYC).", "HSE06 levels in VASP, 3 runs (100 atoms): 95 to 170 s each on 16 vCPUs (AMD EPYC).", "r²SCAN optical spectrum in VASP, 3 runs (100 atoms): 310 to 737 s each on 16 vCPUs (AMD EPYC, Intel Xeon).", "r²SCAN response to a field in VASP (100 atoms): 2,941 s on 16 vCPUs (AMD EPYC).", "r²SCAN+rVV10 force constants in VASP (100 atoms): 814 s on 16 vCPUs (AMD EPYC)."]}